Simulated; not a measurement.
{"formula": "Rb3AuCl2", "space_group": "I4/mmm", "property": "refractive index and optical absorption", "method": {"name": "r²SCAN+rVV10 by independent particles, moved to HSE06's gap, without excitons, local fields, phonons or spin–orbit coupling", "program": "dft", "known_error": "In our tests on 54 crystals with direct gaps over 1.2 eV, it missed the refractive index measured below the gap by 3% on average, while Abbe numbers were about a quarter too high, and absorption near the edge was often only half the measured."}, "notes": ["If p, d or f levels of Au form a band edge, spin–orbit coupling mixes them, which can shrink the spread between polarisations.", "The onsets share the error of HSE06's gap. In our tests on 150 semiconductors to which it gave 1 to 4 eV, HSE06 missed the measured gap by 0.3 eV on average, and was up to about 1 eV too narrow in ionic ones.", "Coordinates of k are in the reciprocal axes of the conventional cell.", "The remaining notes are on the crystal's structure and ground state.", "In our tests on compounds of Rh, Ir, Pd, Pt or Au with oxygen or a halogen, the gap in r²SCAN+rVV10 was typically 30 to 50% narrower than HSE06's, which may itself be too wide."], "caution": "Some of these results are doubtful; see the notes after them.", "structure": {"cell": {"a": 4.701, "c": 19.942}, "sites": [["Rb", "2a", 0, 0, 0], ["Rb", "4e", 0, 0, 0.3298], ["Au", "2b", 0, 0, 0.5], ["Cl", "4e", 0, 0, 0.1663]], "relaxed_in": "r²SCAN+rVV10", "starting_structure": "a calculated one from the Alexandria database"}, "values": {"refractive_index_at_long_wavelengths": 1.77, "electronic_permittivity": 3.15, "refractive_index_at_589_nm": 1.85, "refractive_index_at_589_nm_by_polarisation": {"across c": 1.87, "along c": 1.81}, "birefringence_at_long_wavelengths": 0.033, "birefringence_at_589_nm": 0.059, "abbe_number": 12, "onset_of_direct_absorption_at_1_per_μm_eV": 3.38, "onset_above_band_gap_eV": 0.0, "onset_of_direct_absorption_at_10_per_μm_eV": 3.4, "direct_absorption_at_589_nm_per_μm": 0, "efficiency_of_an_ideal_solar_cell_0.5_μm_thick_by_direct_absorption_percent": 1.8}, "ground_state": {"method": "r²SCAN+rVV10", "program": "dft", "energy_above_hull_meV_per_atom": 51, "magnetic_order": "none"}, "notes_on_the_results": {"notes": ["Every transition is moved up by 0.25 eV, which makes the least direct gap 3.38 eV, as in HSE06. That is also its band gap.", "The transition across r²SCAN+rVV10's least direct gap, at the zone-boundary point k = (0.5, 0, 0.5), is allowed: its Kane energy 2|p|²/m is 3.71 eV, as a mean over polarisations (5.5 across c and 0.04 along c).", "Some polarisation reaches 1 per μm at 3.38 eV, and at 4.48 eV all of them do, a spread of 1.11 eV. By axis, it is first reached at 3.38 eV across c and 4.48 eV along c.", "Up to 10 eV, the mean ε₂, smoothed by 0.1 eV, has peaks of 4.2 at 4.8 eV, 2.9 at 5.8 eV and 2.0 at 8.1 eV.", "Spin–orbit coupling, which is left out, narrows the least direct gap by 0.07 eV, and may move the onsets by as much."]}, "run_times": {"this_property": ["HSE06 single point with band energies (6 atoms, 25 k-points, bands at 4 k-points): 7 s on 16 vCPUs (Intel Xeon).", "r²SCAN+rVV10 single point with independent-particle optics (6 atoms, 72 k-points, 68 bands, k·p interpolation between the k-points): 22 s on 4 vCPUs (Intel Xeon).", "r²SCAN+rVV10 single point with independent-particle optics (6 atoms, 72 k-points, 1 k-point for the optics, 16 empty bands): 16 s on 4 vCPUs (Intel Xeon).", "Together these used 4.4 vCPU-minutes."]}}